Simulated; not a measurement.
{"material": "Ni(111) on LiYF₄(101) (scheelite structure)", "family": "metal films on oxides and halides", "design": {"metal": "Ni(111)", "substrate": "LiYF4(101)"}, "interface": "Ni(111) on LiYF₄(101) (scheelite structure)", "metal_structure": "fcc", "model": "A clean film on a clean face, at 0 K. It is strained to a common cell with at least six of its atoms to a layer, and never to a smaller one or a multiple of that, even where the two lattices match, so it usually meets the face at many different sites. The work of adhesion is the work to part them, or twice the metal's surface energy if that is less. The contact angle follows from it by the Young–Dupré equation.", "method": "r²SCAN+rVV10 with PAW at 450 eV, in the DFT code. The learned potential PET-MAD searched for the face's reconstruction and the film's placing, and DFT relaxed the lowest that it found, with the ceramic's lower half held and the film's outer layers rigid. There is no dipole correction. Each material's crystal and surface energy, and an insulator's band edges, were calculated once beforehand, and aren't among this design's timed runs.", "check_against_measurements": {"summary": "The work of adhesion was compared with published wetting, mostly read at second hand (Harding 1970, Ogino 1973, Li 1992, Gladkikh 2015, and others). Nearly all is of liquid drops, whose works were divided by 0.78, the median ratio of the liquids' measured tensions to the calculated surface energies. On 46 pairs, changes were 0.73 J/m² off, against 0.84 for predicting none, but changes of substrate alone were no better than predicting none, and Fe, Co and Ni on silica came out about 1 J/m² too low. So the least change is supported only for a change of metal. A single contact angle, fitted to all pairs, does better, at 0.60. Pairs that reacted in the laboratory were left out, though some are allowed here, such as Ti on MgO. The angle was not scored, and the height and the barrier are unchecked. Three pairs that were found later, on Y₂O₃ and BaTiO₃, were missed by 0.4 to 0.6 J/m², and leave those figures nearly as they are. Only 16 of the listed crystals were compared, so the rest are unchecked, as are films of Sb, Bi and compounds.", "properties": {"work of adhesion": {"bar": "missed, with an error in a change of 0.73 J/m² where at most 0.45 was allowed, and 73% of signs right where 80% were needed", "least_change_taken_as_resolved": "0.8 J/m²"}}, "failed": {"a work of adhesion's change between two substrates": "an error in a change of 0.68 J/m², against a bar of 0.45 and 0.60 for predicting no change"}}, "warnings": ["The pair was screened for reactions by a potential with no spin, which can miss this metal's."], "work_of_adhesion_J_per_m2": 0.54, "work_to_part_J_per_m2": 0.54, "work_to_part_before_sides_relax_J_per_m2": 0.65, "work_to_part_by_PET_MAD_J_per_m2": 0.35, "given_back_as_sides_relax_J_per_m2": {"film": 0.04, "ceramic": 0.07}, "contact_angle_degrees": 141, "metal_surface_energy_J_per_m2": 2.47, "ceramic_surface_energy_mean_of_both_faces_J_per_m2": 0.81, "first_layer_above_highest_ceramic_atom_angstrom": 2.1, "first_layer_to_nearest_ceramic_atom": {"Ni–F": {"least_angstrom": 2.02, "mean_angstrom": 2.95, "film_atoms": 12, "film_atoms_near_the_least": 2, "near_means_within_angstrom": 0.35}, "Ni–Li": {"least_angstrom": 2.67, "mean_angstrom": 3.3, "film_atoms": 12, "film_atoms_near_the_least": 4, "near_means_within_angstrom": 0.35}, "Ni–Y": {"least_angstrom": 3.58, "mean_angstrom": 4.14, "film_atoms": 12, "film_atoms_near_the_least": 5, "near_means_within_angstrom": 0.35}}, "in_the_top_angstrom_of_a_cell_of_the_bare_face": "2 F and 1 Li", "area_angstrom2": 60.9, "film_principal_strains": [0.0173, -0.0412], "angle_as_laid_between_film_shortest_in_plane_bond_and_face_shortest_repeat_degrees": 24.8, "k_mesh": [4, 3, 1], "electron_barrier_with_HSE06_edges_eV": 4.34, "ceramic_HSE06_gap_on_its_mesh_eV": 10.41, "barrier_range_over_the_middle_atoms_eV": 0.41, "barrier_definition": "The bulk's HSE06 conduction edge, lined up on the electrostatic potential at the slab's middle atoms, less the slab's r²SCAN+rVV10 Fermi level. The range is the span of those atoms' line-ups. That span is between single sites of a thin, relaxed slab, and isn't the mean's error. In 173 test designs the innermost atoms alone moved the mean by at most about 0.25 eV.", "bulk_HSE06_and_r2SCAN_edges_seconds_on_16_CPUs": 134, "crystals": ["LiYF₄ is indexed in I41/a, with a = 5.135 Å, c = 10.692 Å, as DFT relaxed it. It started from the Crystallography Open Database's entry 2001129, which PET-MAD relaxed first."], "structure_relaxed_by_PET_MAD": {"cell_angstrom": [[-4.423, 4.712, 0.0], [-8.502, -4.712, 0.0], [0.0, 0.0, 27.765]], "elements": ["F", "F", "Li", "Li", "F", "F", "F", "F", "F", "F", "Y", "Y", "Y", "Y", "F", "F", "F", "F", "F", "F", "Li", "Li", "F", "F", "F", "F", "Li", "Li", "F", "F", "F", "F", "F", "F", "Y", "Y", "Y", "Y", "F", "F", "F", "F", "F", "F", "Li", "Li", "F", "F", "Ni", "Ni", "Ni", "Ni", "Ni", "Ni", "Ni", "Ni", "Ni", "Ni", "Ni", "Ni", "Ni", "Ni", "Ni", "Ni", "Ni", "Ni", "Ni", "Ni", "Ni", "Ni", "Ni", "Ni", "Ni", "Ni", "Ni", "Ni", "Ni", "Ni", "Ni", "Ni", "Ni", "Ni", "Ni", "Ni", "Ni", "Ni", "Ni", "Ni", "Ni", "Ni", "Ni", "Ni", "Ni", "Ni", "Ni", "Ni"], "positions_angstrom": [[-7.404, -1.295, 5.5], [-5.364, 3.417, 5.5], [-12.363, -0.539, 6.134], [-5.9, -0.539, 6.134], [-2.9, 0.321, 6.428], [-9.362, 0.321, 6.428], [-11.084, -1.735, 6.702], [-4.621, -1.735, 6.702], [-5.528, 1.091, 6.956], [-7.568, -3.621, 6.956], [-8.837, -1.708, 7.017], [-6.797, 3.004, 7.017], [-3.58, 1.52, 8.127], [-10.042, 1.52, 8.127], [-4.878, 3.411, 8.118], [-6.918, -1.301, 8.118], [-9.811, -3.22, 8.408], [-7.771, 1.492, 8.408], [-9.506, -0.545, 8.845], [-3.044, -0.545, 8.845], [-0.343, 0.148, 9.305], [-6.805, 0.148, 9.305], [-5.184, 1.01, 9.685], [-7.224, -3.702, 9.685], [-3.144, 2.572, 10.119], [-5.195, -2.144, 10.118], [-9.996, -1.334, 10.458], [-3.545, -1.332, 10.454], [-7.32, -0.587, 10.967], [-5.234, 4.094, 10.984], [-9.087, -2.67, 11.415], [-7.016, 2.089, 11.433], [-3.37, 0.17, 11.587], [-9.878, 0.154, 11.637], [-4.722, 1.999, 11.651], [-6.805, -2.685, 11.646], [-1.515, 0.498, 12.801], [-7.99, 0.578, 12.787], [-2.821, 2.335, 12.946], [-4.907, -2.302, 12.868], [-5.742, 0.558, 13.058], [-7.78, -4.131, 13.08], [-7.494, -1.454, 13.401], [-5.323, 3.202, 13.433], [-11.153, -0.749, 13.762], [-4.792, -0.776, 13.844], [-3.092, -0.216, 14.188], [-9.596, 0.115, 14.242], [-11.707, -0.628, 16.366], [-13.923, 2.878, 16.31], [-11.753, 1.726, 16.292], [-13.802, -1.808, 16.235], [-16.052, 1.751, 16.297], [-13.848, 0.556, 16.29], [-15.93, -2.987, 16.259], [-18.196, 0.554, 16.311], [-15.992, -0.612, 16.16], [-18.061, -4.178, 16.176], [-20.276, -0.638, 16.267], [-18.124, -1.808, 16.326], [-12.51, 0.508, 18.297], [-10.312, -0.68, 18.28], [-12.549, 2.86, 18.281], [-14.642, -0.68, 18.233], [-12.462, -1.86, 18.282], [-14.687, 1.679, 18.28], [-16.741, -1.852, 18.263], [-14.576, -3.03, 18.27], [-16.807, 0.492, 18.258], [-18.867, -3.051, 18.254], [-16.704, -4.209, 18.234], [-18.938, -0.678, 18.284], [-13.304, 1.645, 20.264], [-11.121, 0.467, 20.264], [-8.939, -0.711, 20.264], [-15.43, 0.467, 20.264], [-13.247, -0.711, 20.264], [-11.064, -1.889, 20.264], [-17.555, -0.711, 20.264], [-15.372, -1.889, 20.264], [-13.19, -3.067, 20.264], [-19.681, -1.889, 20.264], [-17.498, -3.067, 20.264], [-15.315, -4.245, 20.264], [-11.811, -0.711, 22.265], [-14.051, 2.823, 22.265], [-11.868, 1.645, 22.265], [-13.936, -1.889, 22.265], [-16.176, 1.645, 22.265], [-13.994, 0.467, 22.265], [-16.062, -3.067, 22.265], [-18.302, 0.467, 22.265], [-16.119, -0.711, 22.265], [-18.187, -4.245, 22.265], [-20.427, -0.711, 22.265], [-18.245, -1.889, 22.265]]}, "structure_relaxed_by_DFT": {"cell_angstrom": [[-4.423, 4.712, 0.0], [-8.502, -4.712, 0.0], [0.0, 0.0, 27.765]], "elements": ["F", "F", "Li", "Li", "F", "F", "F", "F", "F", "F", "Y", "Y", "Y", "Y", "F", "F", "F", "F", "F", "F", "Li", "Li", "F", "F", "F", "F", "Li", "Li", "F", "F", "F", "F", "F", "F", "Y", "Y", "Y", "Y", "F", "F", "F", "F", "F", "F", "Li", "Li", "F", "F", "Ni", "Ni", "Ni", "Ni", "Ni", "Ni", "Ni", "Ni", "Ni", "Ni", "Ni", "Ni", "Ni", "Ni", "Ni", "Ni", "Ni", "Ni", "Ni", "Ni", "Ni", "Ni", "Ni", "Ni", "Ni", "Ni", "Ni", "Ni", "Ni", "Ni", "Ni", "Ni", "Ni", "Ni", "Ni", "Ni", "Ni", "Ni", "Ni", "Ni", "Ni", "Ni", "Ni", "Ni", "Ni", "Ni", "Ni", "Ni"], "positions_angstrom": [[-7.404, -1.295, 5.5], [-5.364, 3.417, 5.5], [-12.363, -0.539, 6.134], [-5.9, -0.539, 6.134], [-2.9, 0.321, 6.428], [-9.362, 0.321, 6.428], [-11.084, -1.735, 6.702], [-4.621, -1.735, 6.702], [-5.528, 1.091, 6.956], [-7.568, -3.621, 6.956], [-8.837, -1.708, 7.017], [-6.797, 3.004, 7.017], [-3.58, 1.52, 8.127], [-10.042, 1.52, 8.127], [-4.878, 3.411, 8.118], [-6.918, -1.301, 8.118], [-9.811, -3.22, 8.408], [-7.771, 1.492, 8.408], [-9.506, -0.545, 8.845], [-3.044, -0.545, 8.845], [-0.343, 0.148, 9.305], [-6.805, 0.148, 9.305], [-5.184, 1.01, 9.685], [-7.224, -3.702, 9.685], [-3.141, 2.579, 10.096], [-5.198, -2.138, 10.094], [-9.989, -1.342, 10.458], [-3.55, -1.326, 10.46], [-7.332, -0.61, 10.929], [-5.238, 4.089, 10.962], [-9.085, -2.675, 11.408], [-7.01, 2.083, 11.394], [-3.354, 0.184, 11.559], [-9.864, 0.164, 11.587], [-4.71, 2.007, 11.641], [-6.799, -2.692, 11.637], [-1.515, 0.496, 12.794], [-7.985, 0.577, 12.738], [-2.814, 2.347, 12.91], [-4.887, -2.288, 12.802], [-5.733, 0.529, 12.977], [-7.766, -4.176, 13.01], [-7.484, -1.455, 13.367], [-5.344, 3.19, 13.404], [-11.152, -0.757, 13.771], [-4.823, -0.791, 13.819], [-3.12, -0.236, 14.154], [-9.596, 0.14, 14.189], [-11.738, -0.633, 16.374], [-13.949, 2.874, 16.323], [-11.779, 1.715, 16.296], [-13.83, -1.82, 16.249], [-16.073, 1.741, 16.311], [-13.875, 0.549, 16.325], [-15.954, -2.996, 16.305], [-18.225, 0.542, 16.322], [-16.017, -0.623, 16.155], [-18.089, -4.188, 16.172], [-20.306, -0.649, 16.297], [-18.15, -1.817, 16.343], [-12.506, 0.511, 18.322], [-10.318, -0.67, 18.292], [-12.559, 2.867, 18.301], [-14.643, -0.672, 18.259], [-12.458, -1.853, 18.303], [-14.69, 1.682, 18.308], [-16.743, -1.84, 18.273], [-14.576, -3.021, 18.296], [-16.813, 0.503, 18.274], [-18.874, -3.039, 18.272], [-16.71, -4.202, 18.266], [-18.937, -0.672, 18.311], [-13.299, 1.655, 20.3], [-11.117, 0.477, 20.3], [-8.934, -0.701, 20.3], [-15.425, 0.477, 20.3], [-13.242, -0.701, 20.3], [-11.059, -1.879, 20.3], [-17.55, -0.701, 20.3], [-15.368, -1.879, 20.3], [-13.185, -3.057, 20.3], [-19.676, -1.879, 20.3], [-17.493, -3.057, 20.3], [-15.31, -4.235, 20.3], [-11.806, -0.701, 22.301], [-14.046, 2.833, 22.301], [-11.863, 1.655, 22.301], [-13.932, -1.879, 22.301], [-16.171, 1.655, 22.301], [-13.989, 0.477, 22.301], [-16.057, -3.057, 22.301], [-18.297, 0.477, 22.301], [-16.114, -0.701, 22.301], [-18.183, -4.235, 22.301], [-20.422, -0.701, 22.301], [-18.24, -1.879, 22.301]]}, "run_times": ["search of a film's placings with PET-MAD (96 atoms): 122 s on 16 vCPUs (AMD EPYC).", "r²SCAN+rVV10 relaxation of a slab, 5 runs (48 to 96 atoms): 144 to 724 s each on 16 vCPUs (AMD EPYC, Intel Xeon).", "r²SCAN+rVV10 levels of a slab (96 atoms): 272 s on 16 vCPUs (Intel Xeon)."]}